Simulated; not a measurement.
{"formula": "CuGe13Si17P", "space_group": "Pm", "property": "band gap", "method": {"name": "HSE06, without phonons or spin–orbit coupling", "program": "dft", "known_error": "In our tests HSE06 closed several narrow gaps, of up to 0.3 eV, and an optical one of 0.75 eV. A zero can also be false where the real crystal has a lower symmetry."}, "values": {"band_gap_eV": 0.0}, "structure": {"cell": {"a": 5.581, "b": 3.923, "c": 30.493, "beta": 90.1}, "sites": [["Cu", "1a", -0.0029, 0, 0.0001], ["Ge", "1a", 0.0455, 0, 0.6261], ["Ge", "1a", 0.0475, 0, 0.8853], ["Ge", "1a", 0.0515, 0, 0.1136], ["Ge", "1a", 0.2938, 0, 0.4346], ["Ge", "1a", 0.2968, 0, 0.6926], ["Ge", "1b", 0.5412, 0.5, 0.1818], ["Ge", "1b", 0.5416, 0.5, 0.9431], ["Ge", "1b", 0.555, 0.5, 0.4346], ["Ge", "1b", 0.5561, 0.5, 0.6909], ["Ge", "1b", 0.7931, 0.5, 0.1169], ["Ge", "1b", 0.8028, 0.5, 0.2462], ["Ge", "1b", 0.8053, 0.5, 0.5008], ["Ge", "1b", 0.8075, 0.5, 0.7569], ["Si", "1a", 0.0449, 0, 0.3697], ["Si", "1a", 0.0552, 0, 0.5003], ["Si", "1a", 0.0532, 0, 0.2443], ["Si", "1a", 0.0567, 0, 0.7581], ["Si", "1a", 0.293, 0, 0.1802], ["Si", "1a", 0.3026, 0, 0.9509], ["Si", "1a", 0.3017, 0, 0.3077], ["Si", "1a", 0.3051, 0, 0.5628], ["Si", "1a", 0.31, 0, 0.0487], ["Si", "1a", 0.3075, 0, 0.8209], ["Si", "1b", 0.5411, 0.5, 0.054], ["Si", "1b", 0.5458, 0.5, 0.5638], ["Si", "1b", 0.5445, 0.5, 0.3091], ["Si", "1b", 0.5483, 0.5, 0.8196], ["Si", "1b", 0.7961, 0.5, 0.626], ["Si", "1b", 0.7997, 0.5, 0.8811], ["Si", "1b", 0.8027, 0.5, 0.3703], ["P", "1b", 0.8106, 0.5, 0.0005]], "relaxed_in": "r²SCAN", "starting_structure": "a calculated one from the Open Quantum Materials Database"}, "ground_state": {"method": "r²SCAN", "program": "dft", "energy_above_hull_meV_per_atom": 47, "band_gap_eV": 0.0, "magnetic_order": "none"}, "notes_on_the_results": {"notes": ["The valence and conduction bands overlap, by at least 0.21 eV."]}, "run_times": {"this_property": ["HSE06 single point with band energies (32 atoms, 18 k-points, bands at 7 k-points): 48 s on 32 vCPUs (AMD EPYC)."]}}